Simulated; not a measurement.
{"formula": "KNa2Hg4", "space_group": "I4/mmm", "property": "optical response and colour of a metal", "method": {"name": "r²SCAN", "program": "dft", "known_error": "In our tests on 21 metals, its reflectance near 633 nm missed the measured one by 4 percentage points in the median, but by 19 to 28 in copper, TiN and AuAl₂, and in an earlier test by 38 in VN."}, "notes": ["The spectrum is that of independent particles, without local fields or spin–orbit coupling. The free electrons' damping isn't calculated, but taken as 0.1 eV. The transitions between bands are smeared by 0.1 eV, and their lifetimes, which would smooth peaks and dips, are left out.", "A reflectance is a flat surface's at normal incidence, and the colour is that of its mirror reflection in daylight. They and ε are means over polarisations. The film is free-standing and has that mean ε, and the sunlight is AM1.5G. The sphere is far smaller than the wavelength, and a value for a range is a mean over photon energy. The dip is the lowest clear local minimum from 390 to 750 nm, and its place is only rough.", "The lowest plasmon is taken as the first energy at which ε₁ rises through zero with an ε₂ under 2, or under 5 if that zero is sharp. The strongest peak of energy loss can lie far higher."], "structure": {"cell": {"a": 7.9, "c": 6.276}, "sites": [["K", "2a", 0, 0, 0], ["Na", "4d", 0, 0.5, 0.25], ["Hg", "8h", 0.3099, 0.3099, 0]], "relaxed_in": "r²SCAN", "starting_structure": "a calculated one from the Alexandria database"}, "values": {"unscreened_plasma_energy_of_free_electrons_eV": 4.45, "least_unscreened_plasma_energy_over_polarisations_eV": 3.29, "polarisation_of_plasmon_and_onset": "across c", "lowest_plasmon_eV": 2.22, "interband_onset_eV": null, "width_of_clear_window_above_plasmon_eV": 0.0, "reflectance_percent": {"450 nm": 36, "550 nm": 15, "633 nm": 54, "650 nm": 57}, "permittivity_at_633_nm": {"ε1": -3.1, "ε2": 3.5}, "dip_in_reflectance": {"wavelength_nm": 530, "reflectance_percent": 13}, "interband_ε2": {"0.5 eV": 18, "0.75 eV": 13, "1 eV": 16, "1.25 eV": 14, "1.5 eV": 6.9, "2 eV": 3.0, "3 eV": 13, "5 eV": 2.5}, "plasmonic_quality_−ε1/ε2_at_633_nm": 0.87, "colour_CIELAB": {"L*": 57, "a*": 42, "b*": -13, "C*": 44}, "sunlight_absorbed_by_an_opaque_piece_percent": 43, "daylight_through_a_10_nm_film_percent": 74, "width_of_hyperbolic_range_eV": 0.0, "absorption_of_a_small_sphere_in_water_um2_per_um3": {"400 to 700 nm": 24, "700 to 1350 nm": 11}, "mean_interband_ε2_from_800_to_2500_nm": 13}, "ground_state": {"method": "r²SCAN", "program": "dft", "energy_above_hull_meV_per_atom": 0, "magnetic_order": "none"}, "notes_on_the_results": {"notes": ["The free electrons' plasma energy is 4.45 eV (4.9 across c and 3.3 along c). The plasmon is given for light polarised across c, where the crystal conducts best. With the transitions between bands, the lowest plasmon lies at 2.22 eV, where that polarisation's ε₁ rises through zero and ε₂, with the free electrons' part, is 1.9. By axis, the lowest plasmons are: 2.22 eV across c and 2.10 eV (a zero at 0.68 eV is too damped) along c.", "Up to 8 eV, the mean ε₂ of the transitions between bands has a local peak of 14 at 3.2 eV. For light polarised across c, the ε₂ of the transitions between bands is already over 1 at 0.3 eV, the lowest energy that is looked at, so no onset is given. It is over 1 at the plasmon, so no clear window, in which it would stay under 1, opens there.", "At 633 nm, by axis, ε is −3.4 + 2.9i across c and −2.5 + 4.9i along c. Depending on the polarisation, it reflects 58% across c and 45% along c, a contrast of 12 points by the unrounded values.", "Between 0.5 and 5 eV, a small sphere of it in water absorbs with its most prominent peak at 2.00 eV, where its cross-section for each volume is 65 μm² per μm³ and ε is −2.8 + 2.6i for the polarisation that absorbs most. By 5 eV that cross-section has risen further, to 171. The sphere's plasmon needs ε₁ near −3.5 and a small ε₂.", "From 6.25 eV to 6.83 eV, ε₁ is negative for one polarisation and positive for another, and that is the widest of several such stretches. But to count as hyperbolic it has to be larger in size than ε₂ in both, and no such range is 0.05 eV wide. Within that stretch it comes nearest at 6.65 eV, where ε is −0.28 + 0.86i across c and 0.34 + 1.1i along c."]}, "run_times": {"this_property": ["r²SCAN single point with independent-particle optics (7 atoms, 7×7×7 k-mesh, 109 bands, k·p interpolation between the k-points): 70 s on 4 vCPUs (Intel Xeon)."]}}